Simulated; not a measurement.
{"formula": "Tl2CeSnTe4", "space_group": "P2/m", "property": "magnetic ordering temperature, exchange couplings and magnons", "method": {"name": "r²SCAN linear response, with a classical Monte Carlo", "program": "The DFT code and UppASD 6.0.2"}, "notes": ["The spins are turned slightly, with all the electrons free to relax, and the energy is mapped on E = −Σ J e·e over pairs of unit vectors, so a positive J favours parallel spins.", "The response is on a k-mesh of 192 points, with 172 empty bands and a smearing of 0.1 eV.", "The Curie–Weiss temperature is much rougher than an ordering temperature, and can have the wrong sign where couplings compete.", "The remaining notes are on the crystal's structure and ground state.", "r²SCAN leaves the 4f electron of trivalent Ce at the Fermi level, which can make an insulator a metal. A partly filled 4f shell has several states in r²SCAN, and a calculation can end in one that is up to 0.1 eV per atom above the lowest.", "r²SCAN+rVV10 can give a metal moments that are too large, or that the real one lacks, and can choose the wrong order."], "caution": "Some of these results are doubtful; see the notes after them.", "values": {"neel_temperature_K": null}, "structure": {"cell": {"a": 7.959, "b": 4.399, "c": 8.308, "beta": 107.81}, "sites": [["Tl", "1a", 0, 0, 0], ["Tl", "1e", 0.5, 0.5, 0], ["Ce", "1f", 0, 0.5, 0.5], ["Sn", "1g", 0.5, 0, 0.5], ["Te", "2m", 0.2431, 0, 0.723], ["Te", "2n", 0.2599, 0.5, 0.2772]], "relaxed_in": "r²SCAN+rVV10", "starting_structure": "a calculated one from the Alexandria database"}, "ground_state": {"method": "r²SCAN+rVV10", "program": "dft", "energy_above_hull_meV_per_atom": 37, "magnetic_order": "antiferromagnetic"}, "notes_on_the_results": {"notes": ["Because of the f moments of Ce, none of the figures below is given as a value.", "In this calculation it is a metal. Its spins are Ce 0.75 μB, with what they induce around them. Spin–orbit coupling is left out, and the functional describes the f moments of Ce badly, so what follows may be far from the truth.", "The chief couplings in meV, each with the first atom's number of such neighbours and how their spins lie: Ce–Ce −0.46 (2 at 4.40 Å, parallel), +0.02 (2 at 7.96 Å, opposed), −0.05 (2 at 8.80 Å, parallel), +0.03 (2 at 9.59 Å, parallel). They are chosen by strength, number and nearness, and the strongest left out is Ce–Ce −0.11 (2 at 13.15 Å, parallel).", "All of one atom's couplings add up to: Ce −1.11 meV. In such a sum each counts as positive where it favours this order. The model fades them out between 7 and 14 Å, and each sum is of the faded ones, though the chief couplings are given whole. In the model, parallel spins lie 0.13 meV per spin below this order, with the structure held.", "Cooled in UppASD, the model ends in a spiral or canted state, 0.99 meV per spin below this order. In that state the Ce–Ce pairs at 4.40 Å that are parallel in this order have a mean cosine of −1.00, and the Ce–Ce pairs at 7.96 Å that are opposed in this order have a mean cosine of +0.23.", "In a classical Monte Carlo (UppASD) the cooled state orders at 0.66 K, against 3.3 K in mean field. That state isn't the collinear order that was calculated. Couplings from small turns may not hold so far from the calculated order, so they suggest only that turning some spins would lower it. Moments this small change their size as they turn, which the model leaves out, so the temperatures may be wrong by a factor of two or more. The Curie–Weiss temperature is −3.3 K."]}, "run_times": {"this_property": ["r²SCAN single point (16 atoms, 24 k-points, spin-polarised, light settings): 3.2 min on 4 vCPUs (Intel Xeon).", "r²SCAN single point with exchange couplings (16 atoms, 192 k-points, spin-polarised): 27 min on 32 vCPUs (Intel Xeon).", "UppASD, classical Heisenberg Monte Carlo temperature scan with the model's ground state (2 spins and 42 couplings per cell, supercells of some thousands of spins): 1.7 min on 16 vCPUs (AMD EPYC).", "Together these used 15 vCPU-hours."]}}